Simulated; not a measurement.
{"formula": "TiTaGeC", "space_group": "P6_3mc", "property": "Bader charges", "method": {"name": "r²SCAN, with Bader's analysis of the density", "program": "our DFT code", "known_error": "In our tests on over 100 crystals, our DFT code's and VASP's mean charges of an element differed by 0.01 e in the median, and by about 0.3 e at most, in perchlorates, where our DFT code's match a calculation with all the electrons."}, "notes": ["A Bader charge is not an oxidation state: in a salt it's usually smaller, and in an alloy it also counts how the atoms share the space.", "Our own script averages the atoms' charges, and gives any maximum of the density on a bond between two like atoms of a non-metal or metalloid to those atoms.", "Electrons between the atoms, as in an electride, count as an atom's unless the density has a maximum there.", "The values leave out spin–orbit coupling."], "values": {"mean_charges_e": {"Ti": 1.52, "Ta": 1.44, "Ge": -0.95, "C": -2.01}, "mean_basin_volumes_Å3": {"Ti": 9.3, "Ta": 13.1, "Ge": 20.2, "C": 12.1}}, "structure": {"cell": {"a": 3.117, "c": 12.985}, "sites": [["Ti", "2b", "1/3", "2/3", 0], ["Ta", "2b", "1/3", "2/3", 0.317], ["Ge", "2b", "1/3", "2/3", 0.6561], ["C", "2a", 0, 0, 0.4123]], "relaxed_in": "r²SCAN", "starting_structure": "a calculated one from the Open Quantum Materials Database"}, "ground_state": {"method": "r²SCAN", "program": "our DFT code", "energy_above_hull_meV_per_atom": 2, "magnetic_order": "none"}, "run_times": {"this_property": ["Our DFT code, r²SCAN single point with Bader charges (8 atoms, 1,024 k-points): 27 s on 4 vCPUs (AMD EPYC)."]}}